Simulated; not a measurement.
{"what": "The least recoil energy that knocks GaF off a surface, as in sputtering and in the ion step of plasma atomic layer etching", "surface": "bare amorphous InGaZnO₄, then modified (added HF: 14 in the cell, or 12.0 per nm²)", "kick": "It's given to the group GaF, led by its Ga, along the outward normal. All its atoms get the same velocity, whereas a real collision usually hits one. Of a recoil of the Ga alone, only 79% would be the motion of the group as a whole, so its threshold could be quite different.", "series": "Other records change the material, its ending, the modifier, its coverage, the kicked atoms or the angle.", "method": "Born–Oppenheimer molecular dynamics in plane-wave PAW DFT, with r²SCAN in VASP, a cutoff of 400 eV and no dipole correction. It has Γ alone, Gaussian smearing of 0.08 eV, whose free energy it follows, and the PAW files F, Ga_d, H, In_d, O and Zn.", "search": "The kicked atoms are given one common velocity, and the rest start still, at 0 K. Velocity Verlet moves them on VASP's forces, with no thermostat and a time step that keeps each move under about 0.1 Å. As bonds stretch, the electrons are solved again from spin-polarised starts, and a lower state is taken. A trial near the threshold then goes back to about where that state became the lower. The energy that it still gains is added to the outward motion of the kicked atoms and their ligands. A trial ends once the leading atom has turned back, or has come clear, with whatever it carries, by 2.5 Å more than the covalent radii's sum and at least 4 Å, or by 0.8 Å less once it's over the whole slab and pulled by under 0.2 eV/Å. One that does neither in 1.6 ps or 700 steps, or that nears the slab's next image, counts as not leaving. One that is clear counts as leaving if it has energy to spare. That is its kinetic energy along the normal, less the binding that remains and the numerical drift of the total energy, of which a hot molecule, or one with atoms that weren't kicked, is charged only its rise's share. The binding comes from the slab and the fragment calculated apart, each neutral and as it stands. Kicks are tried until one that takes it off and one that doesn't lie within 6%. That assumes that a stronger kick never does less, which can fail where the atom runs into others or can take them with it. Where that seemed likely, a weaker kick was tried too.", "limits": "This is one site and one direction, and counts only the first flight. What leaves is taken to be neutral, and the electrons stay in their lowest state that was found. Their total spin is free to change, which a real flight may be too quick for, and would then cost more. There are no vibrations, which would spread the threshold, and no spin–orbit coupling, which would lower it for a heavy open-shell atom. It isn't the ion energy at which sputtering begins, since an ion passes on only part of its energy, and that has to be turned outwards.", "check_against_measurements": "Three thresholds in r²SCAN were checked against electron-beam damage. A threshold's largest part is the energy to free an atom, which was checked by 24 elements' cohesive energies, without zero-point or spin–orbit terms. In r²SCAN those are a mean of 0.36 eV (6%) off, and the differences between elements 0.51 eV (25%), of which 94% have the right sign. The three thresholds meet the marks that were set beforehand, and those differences miss theirs, of 20%. Neither check has a surface of this sort, so it's unchecked.", "slab": "Ga₁₂In₁₂Zn₁₂F₁₄H₂₀O₅₁, over 116 Å². The slab was cut from a glass that the learned potential PET-MAD-S 1.6 quenched from the melt, and that r²SCAN+rVV10 relaxed to zero stress. Its lower part is held, and carries three split water molecules. That potential placed the water, and annealed the slab, and r²SCAN+rVV10 then chose among several forms. Of the surface before its modification: This is one patch of 1.2 nm² of one glass, whose sites differ from each other and from other patches'. The modified layer is the lowest, in r²SCAN+rVV10 in our DFT code, of those that learned potentials proposed after 11,143 trial structures. A plasma leaves a layer that is less ordered, and often thicker. Its lattice is r²SCAN+rVV10's, from our DFT code. Its free atoms were relaxed in r²SCAN in VASP, to a largest force of 0.04 eV/Å.", "threshold_in_r²SCAN": {"eV": 10.5, "between_eV": [10.23, 10.79], "found": "as the middle of those two kicks, to within 2.7%", "the_Ga_leaves_just_above_it_as": "GaF₂(OH)"}, "the_kicked_atoms": {"about": "In r²SCAN, before the kick. Bonds are judged by distance, up to 1.25 times the covalent radii's sum, but none is counted between a compound's cations, and only one for an H on a non-metal. Bader's charges scatter by about 0.1 e between like atoms.", "kicked_mass_Da": 88.7, "depth_of_the_Ga_under_the_highest_atom_Å": 3.85, "bonds_to_the_rest_Å": {"Ga–O": [1.9, 1.99, 2.01], "Ga–F": [1.92, 2.02]}, "bonds_within_the_group_Å": {"Ga–F": [1.9]}, "in_the_way": "Going straight, a kicked Ga would pass 1.43 Å from F 117. They're 1.92 Å apart at rest, and their covalent radii sum to 1.79. That atom is carried off too.", "Bader_charges_e": {"the_kicked_Ga": 2.07, "the_whole_group": 1.28, "mean_of_the_atoms_that_hold_it": {"F": -0.77, "O": -1.3}}, "the_slab's_gap_on_these_k_points_eV": 2.41}, "frozen_removal_energy": {"about": "The energy to take the kicked atoms far away with every atom frozen, theirs and the slab's, as single points on the r²SCAN structure. The slab and the free atoms are each neutral, and each the lowest that a few starting spins led to. The other methods start from r²SCAN's electronic states, and only rVV10 has long-range dispersion. Nothing relaxes, so it's more than a desorption energy.", "eV": {"r²SCAN": 10.83, "r²SCAN+rVV10": 11.17, "PBEsol": 10.26, "RPBE": 8.35, "HSE06": 10.91}, "the_methods": "agree that it costs energy", "spread_eV": 2.82, "spread_%_of_r²SCAN's": 26.1, "moments_in_r²SCAN_μB": {"free GaF": 0, "the slab that is left": 2.0}}, "trials_in_r²SCAN": [{"kick_eV": 10.23, "outcome": "the Ga turned back", "after_fs": 363, "steps_calculated": 253, "highest_rise_of_the_group's_centre_Å": 3.61, "drift_of_the_total_energy_%_of_the_kick": 8.2}, {"kick_eV": 10.79, "outcome": "GaF₂(OH) leaves", "after_fs": 401, "steps_calculated": 414, "highest_rise_of_the_group's_centre_Å": 6.81, "binding_that_remains_eV": 0.02, "spare_eV": 0.48, "drift_of_the_total_energy_%_of_the_kick": 11.7}, {"kick_eV": 11.34, "outcome": "GaF₂(OH) leaves", "after_fs": 262, "steps_calculated": 252, "highest_rise_of_the_group's_centre_Å": 6.06, "binding_that_remains_eV": 0.14, "spare_eV": 1.57, "drift_of_the_total_energy_%_of_the_kick": 8.2}, {"kick_eV": 12.58, "outcome": "GaF₂(OH) leaves", "after_fs": 219, "steps_calculated": 201, "highest_rise_of_the_group's_centre_Å": 6.25, "kinetic_energy_along_the_normal_eV": 3.51, "binding_that_remains_eV": 0.05, "spare_eV": 3.17, "drift_of_the_total_energy_%_of_the_kick": 6.8}, {"kick_eV": 15.46, "outcome": "GaF₂(OH) leaves", "after_fs": 169, "steps_calculated": 141, "highest_rise_of_the_group's_centre_Å": 6.07, "kinetic_energy_along_the_normal_eV": 6.1, "binding_that_remains_eV": 0.03, "spare_eV": 5.79, "drift_of_the_total_energy_%_of_the_kick": 3.8}], "the_slowest_flight_that_left": {"about": "In r²SCAN, after the kick of 10.79 eV. The rise, the kinetic energy and the pull are along the normal, for the centre of mass of the kicked atoms with any ligands that hung on them, less any that have broken away. Their moment is that within the PAW spheres, which hold only part of it.", "columns": ["fs", "rise_Å", "kinetic_energy_eV", "the_cell's_potential_energy_eV", "pull_back_eV_per_Å", "moment_μB"], "rows": [[11.8, 0.55, 8.73, 1.75, 6.25, 0.0], [23.8, 1.03, 6.02, 3.06, 4.74, 0.0], [38.8, 1.52, 4.03, 3.84, 3.28, 0.0], [56.8, 2.01, 3.22, 5.06, 0.87, 0.0], [77.8, 2.52, 1.92, 6.41, 2.97, 0.0], [106.3, 3.01, 1.32, 7.3, -0.87, 0.0], [137.82, 3.52, 1.01, 7.35, -0.16, 0.0], [167.65, 4.0, 1.33, 6.8, -0.05, 0.0], [198.44, 4.51, 1.11, 7.11, 1.15, 0.0], [233.35, 5.01, 0.84, 7.06, 1.78, 0.0], [283.26, 5.5, 0.48, 7.14, 0.43, 0.0], [331.53, 6.01, 0.76, 7.34, 1.14, 0.0], [374.21, 6.51, 0.95, 7.27, 0.47, 0.0]], "hardest_pull_eV_per_Å": 6.28, "at_a_rise_of_Å": 0.62, "as_GaF₂(OH)_comes_clear": {"angle_from_the_normal_deg": 36, "kinetic_energy_of_its_sideways_motion_eV": 0.37, "kinetic_energy_of_its_rotation_and_vibration_eV": 0.9, "kinetic_energy_of_the_slab_eV": 3.18, "largest_move_of_an_atom_of_the_slab_Å": 2.26}}, "tests_of_the_method": {"The frozen removal energy in r²SCAN on a shifted 2×2 mesh": {"eV": 10.84, "difference_eV": 0.01, "difference_%": 0.1}}, "structure": {"about": "In Å, with atoms counted from 0.", "cell": [[10.829, 0.0, 0.0], [0.318, 10.751, 0.0], [0.0, 0.0, 27.3]], "symbols": ["O", "O", "Zn", "Zn", "O", "In", "In", "O", "O", "O", "Zn", "O", "O", "In", "Ga", "Ga", "O", "O", "O", "O", "O", "Zn", "O", "In", "In", "O", "O", "O", "O", "In", "O", "In", "Zn", "O", "Ga", "Zn", "In", "O", "Zn", "O", "O", "H", "H", "O", "H", "H", "O", "H", "H", "In", "O", "O", "O", "O", "Ga", "O", "O", "Zn", "O", "O", "Ga", "O", "O", "O", "O", "Ga", "Ga", "In", "Zn", "O", "Zn", "In", "In", "Ga", "O", "O", "O", "O", "Ga", "O", "O", "Zn", "O", "Zn", "O", "O", "O", "O", "O", "Ga", "O", "Ga", "Ga", "H", "F", "F", "H", "F", "H", "H", "F", "H", "H", "H", "F", "F", "F", "H", "H", "F", "F", "H", "H", "F", "H", "F", "F", "F", "H", "F", "H"], "positions": [[8.868, 9.608, 3.05], [4.489, 2.702, 5.114], [3.717, 7.121, 3.902], [6.086, 3.032, 4.03], [6.423, 4.947, 3.963], [3.377, 4.463, 5.578], [2.622, 1.39, 5.402], [1.716, 3.176, 5.243], [3.888, 10.652, 4.162], [0.259, 7.92, 5.051], [0.766, 6.134, 4.088], [2.601, 5.678, 4.016], [10.501, 5.272, 5.447], [7.698, 0.346, 4.124], [4.83, 9.322, 5.173], [9.493, 8.29, 4.071], [5.386, 7.717, 4.442], [3.435, 8.628, 6.243], [8.09, 4.944, 6.619], [6.345, 10.305, 5.376], [8.415, 7.617, 5.45], [1.709, 9.127, 5.236], [9.246, 10.39, 5.787], [6.727, 6.307, 5.645], [10.23, 7.105, 6.838], [7.258, 2.042, 5.269], [2.184, 5.177, 7.183], [3.678, 0.929, 7.12], [9.913, 2.411, 6.734], [0.573, 3.853, 6.89], [4.987, 5.459, 6.582], [7.68, 9.351, 6.783], [4.381, 7.154, 7.381], [0.994, 0.127, 5.881], [10.218, 0.599, 6.681], [8.079, 2.971, 6.749], [5.629, 1.426, 6.6], [6.286, 7.765, 7.385], [2.419, 8.978, 7.968], [6.467, 2.804, 7.964], [10.09, 6.826, 2.95], [9.985, 6.903, 2.0], [9.552, 5.044, 5.396], [6.706, 1.677, 2.732], [6.159, 1.301, 2.038], [6.772, 5.285, 3.134], [2.513, 8.651, 3.381], [1.832, 8.44, 2.737], [3.297, 10.146, 3.561], [2.349, 5.638, 9.24], [0.576, 8.478, 7.894], [3.35, 7.463, 8.932], [10.398, 5.481, 8.186], [7.122, 5.738, 9.153], [10.216, 9.3, 9.058], [8.769, 8.297, 8.317], [6.247, -0.015, 8.144], [5.719, 4.589, 8.248], [2.601, 10.388, 9.335], [1.352, 2.437, 8.411], [2.75, 1.26, 8.674], [9.943, 0.292, 8.497], [4.235, 4.593, 9.564], [4.121, 1.989, 9.685], [8.816, 3.327, 9.383], [8.669, 4.957, 8.511], [7.183, 7.588, 9.256], [6.257, 1.48, 9.829], [4.302, 8.056, 10.575], [2.947, 8.828, 11.727], [9.729, -0.041, 12.415], [3.092, 5.379, 13.728], [10.464, 2.054, 9.575], [5.139, 4.581, 11.22], [4.929, 6.486, 14.248], [8.033, 7.874, 11.057], [1.535, 2.228, 14.232], [10.247, 6.941, 12.804], [8.226, 3.516, 11.303], [5.988, 11.109, 11.522], [1.212, 6.365, 10.782], [1.045, 8.017, 11.981], [9.794, 1.29, 13.892], [2.524, 10.667, 11.296], [4.107, 3.881, 12.595], [6.451, 3.264, 10.892], [5.926, 8.804, 9.904], [9.139, 5.148, 11.374], [10.341, 9.078, 10.876], [8.308, 6.549, 12.31], [1.111, 4.667, 13.236], [6.918, 9.455, 11.522], [10.966, 5.261, 11.777], [4.382, 13.737, 9.619], [4.054, 6.25, 11.608], [5.676, 8.51, 12.601], [2.161, 1.715, 13.676], [3.517, 11.851, 12.428], [6.075, 10.022, 8.659], [5.159, 11.32, 11.993], [2.992, 4.227, 15.37], [1.106, 3.698, 13.447], [9.228, 2.083, 13.723], [2.071, 2.729, 14.886], [6.509, 5.666, 11.916], [9.0, 1.721, 11.265], [7.749, 6.583, 14.005], [9.484, 8.565, 11.056], [3.226, 8.715, 12.652], [0.822, 11.642, 11.139], [8.309, 3.342, 13.14], [10.374, 6.907, 13.765], [5.174, 7.227, 13.641], [8.026, 10.551, 10.229], [3.864, 2.936, 12.586], [11.336, -1.009, 13.025], [2.17, 7.208, 13.638], [7.956, -0.826, 12.791], [10.694, 1.592, 14.15], [11.349, 3.663, 10.753], [5.786, 6.06, 14.434]], "held_atoms": [0, 1, 2, 3, 4, 5, 6, 7, 8, 9, 10, 11, 12, 13, 14, 15, 16, 17, 18, 19, 20, 21, 22, 23, 24, 25, 26, 27, 28, 29, 30, 31, 32, 33, 34, 35, 36, 37, 38, 39, 40, 41, 42, 43, 44, 45, 46, 47, 48], "kicked_atoms": [91, 95], "direction_of_the_kick": [0, 0, 1], "moves_of_over_0.2_Å_by_the_end_of_the_trial_at_10.79_eV": {"O 56": [0.32, 0.17, -0.05], "O 58": [0.58, -0.26, 0.15], "O 59": [0.15, -0.17, -0.22], "Ga 60": [0.14, -0.14, 0.16], "In 67": [0.11, 0.12, -0.25], "Zn 68": [0.09, 0.41, -0.33], "O 69": [0.34, -0.02, 0.05], "Zn 70": [0.03, -0.01, -0.4], "In 71": [-0.05, -0.13, 0.2], "In 72": [0.16, 0.1, -0.15], "Ga 73": [0.12, 0.19, 0.03], "O 74": [0.0, -0.02, 0.5], "O 75": [0.08, -0.23, -0.07], "O 76": [-0.27, -0.16, -0.27], "O 77": [0.03, 0.23, -0.08], "Ga 78": [0.02, -0.36, 0.15], "O 79": [0.29, -3.91, 6.85], "Zn 81": [0.19, 0.02, -0.18], "O 82": [-0.87, -0.88, -0.14], "Zn 83": [0.36, 0.01, 0.2], "O 84": [0.05, 0.21, 0.03], "O 86": [0.22, 0.19, -0.02], "O 87": [0.13, -0.3, 0.43], "O 88": [0.15, 0.17, 0.0], "Ga 89": [0.15, -0.13, 0.03], "Ga 91": [1.11, -1.49, 6.79], "Ga 92": [0.14, -0.12, -0.15], "F 94": [0.41, 0.23, -0.33], "F 95": [3.51, -1.11, 6.87], "H 96": [-0.18, -0.02, -0.29], "F 97": [0.16, 0.27, 0.07], "H 98": [0.0, -0.26, 0.45], "H 99": [1.12, -4.86, 7.0], "F 100": [-0.03, 0.22, 0.34], "H 102": [-0.64, -0.71, -0.04], "H 103": [-0.4, -0.62, -0.05], "F 104": [0.19, -0.05, 0.17], "F 105": [0.91, 0.46, 0.34], "F 106": [0.0, 0.28, -0.11], "H 107": [-0.86, -0.02, 0.06], "H 108": [0.27, -0.41, -0.07], "F 109": [0.78, 0.25, -0.49], "F 110": [-0.26, -0.74, 0.11], "H 111": [-0.04, 0.32, -0.08], "H 112": [0.08, -1.25, 1.88], "F 113": [0.24, 1.08, 0.39], "H 114": [0.06, 0.2, -0.03], "F 115": [0.3, 0.24, -0.45], "F 116": [0.27, -0.03, -0.02], "F 117": [0.11, -1.36, 3.93], "H 118": [-1.15, -1.28, 0.34], "F 119": [0.51, 0.16, -0.38], "H 120": [-0.05, 0.56, -0.23]}}, "run_times": ["r²SCAN relaxation in VASP (121 atoms): 1,043 s on 32 vCPUs (AMD EPYC).", "single point in VASP (r²SCAN), 8 runs (116 to 121 atoms): 145 to 1,110 s each on 32 vCPUs (AMD EPYC, Intel Xeon).", "single points of a free atom or molecule in VASP, in several spin states (r²SCAN), 5 runs (2 to 5 atoms): 91 to 250 s each on 16 vCPUs (AMD EPYC, Intel Xeon).", "a leg of a r²SCAN trajectory in VASP, 21 runs (121 atoms): 934 to 4,961 s each on 32 vCPUs (AMD EPYC, Intel Xeon).", "single points in VASP (r²SCAN, r²SCAN+rVV10, PBEsol, RPBE), 2 runs (119 to 121 atoms): 254 to 1,348 s each on 32 vCPUs (AMD EPYC, Intel Xeon).", "single points of a free atom or molecule in VASP, in several spin states (r²SCAN, r²SCAN+rVV10, PBEsol, RPBE) (2 atoms): 86 s on 16 vCPUs (AMD EPYC).", "r²SCAN single point in VASP, with Bader's charges by critic2 (121 atoms): 186 s on 32 vCPUs (Intel Xeon).", "single points in VASP (r²SCAN, HSE06), 2 runs (119 to 121 atoms): 857 to 2,437 s each on 32 vCPUs (AMD EPYC).", "single points of a free atom or molecule in VASP, in several spin states (r²SCAN, HSE06) (2 atoms): 89 s on 16 vCPUs (AMD EPYC)."]}